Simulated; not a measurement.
{"formula": "KMnO4", "space_group": "Pnma", "property": "refractive index and optical absorption", "method": {"name": "r²SCAN by independent particles, moved to HSE06's gap, without excitons, local fields, phonons or spin–orbit coupling", "program": "dft", "known_error": "In our tests on 54 crystals with direct gaps over 1.2 eV, it missed the refractive index measured below the gap by 3% on average, while Abbe numbers were about a quarter too high, and absorption near the edge was often only half the measured."}, "notes": ["The onsets share the error of HSE06's gap. In our tests on eight compounds of Cr, Fe, Co or Ni without moments, HSE06's gap was always wider than the measured one, by 0.5 to 2.3 eV, about as much as it lay above plain r²SCAN's.", "Coordinates of k are in the reciprocal axes of the conventional cell.", "The remaining notes are on the crystal's structure and ground state.", "The gap in r²SCAN is typically 20 to 30% too narrow, by our tests."], "caution": "The crystal's structure or ground state is in some doubt; see the notes after the results.", "structure": {"cell": {"a": 9.037, "b": 5.649, "c": 7.361}, "sites": [["K", "4c", 0.1816, 0.25, 0.1572], ["Mn", "4c", 0.0628, 0.25, 0.6923], ["O", "4c", 0.1877, 0.25, 0.5397], ["O", "4c", 0.403, 0.25, 0.8981], ["O", "8d", 0.0811, 0.0194, 0.8163]], "relaxed_in": "r²SCAN", "starting_structure": "a calculated one from the Materials Project"}, "values": {"refractive_index_at_long_wavelengths": 2.06, "electronic_permittivity": 4.23, "refractive_index_at_589_nm": 2.2, "refractive_index_at_589_nm_by_polarisation": {"along a": 2.2, "along b": 2.2, "along c": 2.21}, "birefringence_at_long_wavelengths": 0.008, "birefringence_at_589_nm": 0.01, "abbe_number": 8.5, "onset_of_direct_absorption_at_1_per_μm_eV": 3.36, "onset_above_band_gap_eV": 0.04, "onset_of_direct_absorption_at_10_per_μm_eV": 3.42, "direct_absorption_at_589_nm_per_μm": 0, "efficiency_of_an_ideal_solar_cell_0.5_μm_thick_by_direct_absorption_percent": 1.9}, "measured": ["Measured: refractive index 1.59 (orthorhombic, at 589 nm, 298 K, anisotropic crystal).", "Measured: refractive index 1.59 (orthorhombic, H0_2, at 589 nm)."], "ground_state": {"method": "r²SCAN", "program": "dft", "energy_above_hull_meV_per_atom": 25, "magnetic_order": "none"}, "notes_on_the_results": {"notes": ["Every transition is moved up by 1.07 eV, which makes the least direct gap 3.35 eV, as in HSE06. The band gap in HSE06 is 3.32 eV, and without phonons nothing is absorbed between the two.", "The transition across r²SCAN's least direct gap, at a point near k = (0, 0, 0.25), is forbidden or nearly so: its Kane energy 2|p|²/m is under 0.01 eV. No transition at that point up to 3.0 eV higher has a mean Kane energy of 1 eV. But absorption is strong just above that gap, so the transition across the least direct gap doesn't describe the edge.", "The polarisations' onsets lie close together: their spread, from where one reaches 1 per μm to where all do, is 0.07 eV.", "Up to 10 eV, the mean ε₂, smoothed by 0.1 eV, has 5 peaks, of which the lowest in energy and the most prominent are 9.3 at 3.8 eV, 5.4 at 5.8 eV, 7.9 at 7.7 eV and 3.4 at 9.7 eV.", "The remaining notes are on the crystal's structure and ground state.", "The crystal's relaxation moved far from the starting structure."]}, "run_times": {"this_property": ["HSE06 single point with band energies (24 atoms, 36 k-points, bands at 9 k-points): 49 s on 16 vCPUs (AMD EPYC).", "r²SCAN single point with independent-particle optics, 2 runs (24 atoms, 54 k-points): 35 s (1 k-point for the optics, 56 empty bands) and 13 min (98 empty bands, k·p interpolation between the k-points) on 4 vCPUs (AMD EPYC).", "Together these used 67 vCPU-minutes."]}}